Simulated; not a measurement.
{"film": "amorphous In–Ga oxide (In:Ga = 1:1)", "defect": "one added F", "series": "Added F atoms in amorphous In–Ga oxide (In:Ga = 1:1), from site to site", "method": "Plane-wave PAW DFT in our DFT code, at the one k-point (¼, ¼, ¼) and at the film's own fixed lattice. r²SCAN found the structures, with the middle of a smooth cutoff at 330 eV in the searches and then at 540 eV. HSE06, DD-PBE0 and HISS are single points at those structures, at 510 eV. DD-PBE0 has 1/ε∞ = 0.275 of exact exchange, by the film's calculated ε∞, and HISS is a double range-separated hybrid. An even number of electrons was relaxed without spin, and then tested for a lower magnetic state in r²SCAN, but not in the hybrids. \"HSE06, relaxed\" is no single point, but has each structure converged again in HSE06. At each charge DFT relaxed starting structures about the site. Where a first round of those gave a form of the wanted sort, with an even number of electrons, a learned potential proposed more. The lowest form of that sort was taken, which needn't be the lowest in the cell. Where hops were searched, it then settled, step by step, into any lower minimum that it reaches with its charge kept, either over less than 0.2 eV or, if that minimum is no hop away, by a way no higher than its lowest hop. The film wasn't annealed about it. Only the ion F⁻ was searched, between the film's atoms or in the place of an O that it pushes out. The first starts lay within about 3.5 Å of the chosen O, and were followed wherever they relaxed to. A formation energy has the Fermi level at the same method's conduction edge, counts F from ½F₂ at rest, and has Kumagai and Oba's correction for a charge's images. The edges are from a 2×2×2 mesh through Γ. Electrons that spread over more than a quarter of the atoms are the band's, and give no value. Atoms' charges and spins, lengths and harmonic wavenumbers are r²SCAN's, the last with all but the defect's own atoms held. A free energy adds the ideal gases, those atoms' modes and an O₂'s spin states, less the chosen O's three modes for each O of the film that those atoms include or replace, and no other change in the film's vibrations or edges. To see whether the glass itself had relaxed, each of r²SCAN's forms was undone and relaxed, which can miss a gain. A form one hop away wasn't, and may include one. It's the end of a hop that was recorded, and others may end lower. In, Ga and Zn count as bonded to O, F or N within 2.65, 2.35 and 2.5 Å, and to Cl within 0.35 more. Two anions are bonded within 2.1 Å, or 2.3 with Cl. A metal's count of O leaves out an added O₂. Its bond to O is broken or made if it passes that length by 0.15 Å on both sides. Coordinates are in Å from the middle of the defect's anions, or from the O that has most of a lone hole, as are a form's distances to the chosen site and to other forms. The film's change leaves out any atom that is added or taken out, with its bonds.", "film's_making": "The film is modelled by 8 cubic, periodic and stoichiometric cells of 180 atoms, with no surface and no hydrogen of their own. A learned potential cooled each from a melt, at 10 K/ps from 1,900 to 700 K, at no pressure. r²SCAN relaxed the cells to zero pressure, though a cube keeps a shear stress of about 1 GPa, and aged them: it put a vacancy (neutral, and +2) or a proton at each O, or a hydride beside each metal atom, relaxed, undid that and relaxed again, and kept any form that was over 0.04 eV lower with no O–O or metal–metal bond. A wider search can still find lower ones. A sputtered or ALD film isn't made so, and its structure may differ.", "known_errors": "At 30 sites of ten such defects in three compositions, r²SCAN's search was repeated with up to twice the starts and other random shakes. Of their 55 forms, 51 kept their energy within 0.05 eV. The other four differed by 0.3 to 0.5 eV (20 to 35% of r²SCAN's mean gap), two each way, so a search can miss a lower form. In cells four times as large, relaxed again in r²SCAN at the lower cutoff and with no new search, 55 formation energies moved by 0.13 eV, and 39 levels by 0.12 (root mean squares; both about 9% of that gap). Those of charged added O, of two holes and of two trapped electrons moved by up to 0.5. At the same structures, 16 r²SCAN levels differed in VASP by 0.04 eV, and 47 formation energies by 0.08 (root mean squares; 3 and 6% of that gap).", "lab_check": "No energy or level of this defect in an amorphous film was compared with a measurement, so those and their trends with composition are unchecked. In crystals, the enthalpies of making ZnF₂ and GaF₃ from their metals' oxides and F₂, with O₂ given off, were compared with measured ones, at 298 K and with r²SCAN's harmonic modes. HSE06's were 2.5% off (0.05 eV for each F; a root mean square), within our bar of 0.2 eV, r²SCAN's and DD-PBE0's 3%, and HISS's 6%. HSE06's gap of amorphous InGaZnO₄ is 21% under measured ones, and DD-PBE0's and HISS's are 8 to 9% over.", "cell": {"atoms": "In36 Ga36 O108", "side_Å": 13.2, "film's_density_g/cm³": 6.02}, "site": "cell 3, site 111, an O that was chosen at random, apart from its cell's others", "cell's_gap_eV": {"r²SCAN": 1.75, "HSE06": 2.8, "DD-PBE0": 3.75, "HISS": 3.79, "HSE06, relaxed": 2.83}, "calculated_static_permittivity_in_the_correction": 12.9, "charges": [{"charge": "−1", "starting_structures": "54", "it_is": "a fluoride ion", "its_anions": [{"atom": "F", "its_metals_(and_how_many_O_each_has)": "Ga at 1.82 Å (3 O), In at 2.42 Å (5 O)", "Bader_charge_e": -0.78}], "from_the_chosen_site_Å": 4.33, "film's_change": {"furthest_move": "O by 2.58 Å", "move_over_0.5_Å": "4 O and 2 Ga", "bonds_broken": "2 In–O and 2 Ga–O", "bonds_made": "5 In–O and 2 Ga–O"}, "atoms_within_3.5_Å_xyz": "F 0.00 0.00 0.00; Ga 1.53 -0.76 0.62; In -0.66 1.06 -2.08; O 1.41 0.68 -2.08; O -1.35 -2.21 0.39; Ga -1.51 -1.73 -1.38; O -2.45 0.10 -1.10; In -1.11 -1.22 2.27; O 1.00 -1.62 2.19; O 2.70 0.60 0.97; O -2.47 0.35 1.81; O 1.35 2.86 0.22; O 0.23 0.78 3.07; O -1.16 -0.75 -3.03; O 2.62 -2.12 0.05; O 0.01 -2.77 -2.02; Ga -3.29 1.00 0.33; O -0.98 3.00 -1.42", "its_own_atoms'_wavenumbers_cm⁻¹": [496, 268, 167], "formation_energy_eV": {"r²SCAN": -3.14, "HSE06": -3.03, "DD-PBE0": -3.47, "HISS": -3.64, "HSE06, relaxed": -3.05}, "of_which_the_images'_correction_in_r²SCAN_eV": 0.11, "to_add_for_a_free_energy_eV": {"against": "1 bar of F₂"}}], "notes": ["At charge −1, the film doesn't go back once the defect is undone, but in r²SCAN stays 0.22 eV over where it began."], "note_on_the_runs": "A run of rough relaxations has up to four, with the time of all and the steps of the longest.", "run_times": ["rough r²SCAN relaxations of a search, in our DFT code, 17 runs (180 to 181 atoms): 88 to 2,528 s each on 4 vCPUs (AMD EPYC, Intel Xeon).", "relaxations with a learned potential, and not DFT (181 atoms): 9 s on one shared H100.", "r²SCAN relaxation and single point, in our DFT code, 2 runs (180 to 181 atoms): 242 to 314 s each on 8 vCPUs (AMD EPYC, Intel Xeon).", "single points in HSE06, DD-PBE0, HISS, with the search for lower states, in our DFT code (181 atoms): 50 s on one H100.", "HSE06 relaxation and single point, in our DFT code (181 atoms): 24 s on one H100.", "r²SCAN force constants by finite differences, in our DFT code, 2 runs (180 to 181 atoms): 191 to 475 s each on 8 vCPUs (AMD EPYC, Intel Xeon).", "the molecule F₂ in each method, with its modes, in our DFT code (2 atoms): 213 s on 8 vCPUs (Intel Xeon).", "rough r²SCAN relaxations of a search, in our DFT code (180 atoms): 62 s on 8 vCPUs (AMD EPYC).", "r²SCAN relaxation and single point, in our DFT code (180 atoms): 14 s on one H200.", "single points in HSE06, DD-PBE0, HISS, with the search for lower states, in our DFT code (180 atoms): 44 s on one H200.", "HSE06 relaxation and single point, in our DFT code (180 atoms): 23 s on one H200.", "single points in r²SCAN, HSE06, DD-PBE0, HISS, with the search for lower states, in our DFT code (180 atoms): 140 s on one H200.", "single points in HSE06, with the search for lower states, in our DFT code (180 atoms): 39 s on one H200."]}